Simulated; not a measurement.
{"formula": "Yb", "space_group": "Fm-3m", "property": "relaxed structure and ground state", "method": {"name": "r²SCAN+D3", "program": "dft", "in_general": "The crystal is relaxed with density functional theory in a plane-wave PAW code, using r²SCAN+D3, with spin. That is r²SCAN, a meta-GGA functional, with the D3(BJ) correction for dispersion forces. DFT starts from a learned potential's guess (PET-MAD or PET-OMat) where that lies near the starting structure, and from the starting structure too where the guess goes far. A few collinear magnetic orders are tried wherever a moment survives, and the relaxation keeps the starting symmetry unless such an order lowers it. All this is at 0 K, for perfectly ordered crystals, without zero-point energy, spin–orbit coupling or a Hubbard U. D3 adds an attraction between pairs of atoms, whose strength goes by their elements and their numbers of neighbours. It is used with Becke–Johnson damping and without its three-body term. D4 has one, but its pair terms differ too, since they depend on charges and have other fitted numbers. In the binding between layers, chains or molecules, that difference outweighed the triples in about half of 38 crystals that we compared. For some elements the pairs' strength can change abruptly with the number of neighbours, which put steps of up to 75 meV per atom in the energies of their measured crystals as we scaled the cells. Such steps turned up with Cr, Mn, Fe, Co, Ni, Ge, Mo, Tc, Ru, Pd, In, Sn, W, Re, Tl and Pb, though seldom with some of them.", "caveats": ["r²SCAN binds trivalent Yb too weakly, by about 0.6 eV for each Yb atom beyond its usual error, and divalent YbCl₂ by 0.4, in our tests against measurement. It also puts Yb's filled 4f levels too high, which narrows the gap of a compound of divalent Yb or closes it."]}, "notes": ["r²SCAN binds trivalent Yb too weakly, by about 0.6 eV for each Yb atom beyond its usual error, and divalent YbCl₂ by 0.4, in our tests against measurement. It also puts Yb's filled 4f levels too high, which narrows the gap of a compound of divalent Yb or closes it."], "values": {"volume_Å3_per_atom": 33.95, "density_g_per_cm3": 8.46, "formation_energy_eV_per_atom": 0.0, "band_gap_eV": 0.0, "magnetic_order": "none"}, "structure": {"cell": {"a": 5.14}, "sites": [["Yb", "4a", 0, 0, 0]], "relaxed_in": "r²SCAN+D3", "starting_structure": "a measured one from the Crystallography Open Database", "before_relaxation": {"space_group": "Fm-3m", "cell": {"a": 5.486}, "sites": [["Yb", "4a", 0, 0, 0]]}}, "measured": ["Measured at an unlisted temperature: a = 5.486 Å (Spedding et al., Acta Crystallographica, 1956; COD 9010997). The relaxed volume is 17.8% smaller."], "notes_on_the_results": {"notes": ["Relaxed Yb: space group Fm-3m, 1 atom in the primitive cell, 33.95 Å³ per atom, 8.46 g/cm³", "Neighbours: Yb has 12 Yb at 3.63 Å [cuboctahedron].", "Formation energy: 0.000 eV per atom, from fcc Yb (space group Fm-3m).", "Magnetism: no moments. No lower state came from starting with parallel spins.", "Band gap (r²SCAN+D3): none, or under 0.05 eV, as the valence and conduction bands touch or nearly do. They are at most 0.03 eV apart, and the search goes no further. The density of states at the Fermi level, averaged over about 0.1 eV, is 0.68 per eV per atom."]}, "run_times": {"this_calculation": ["r²SCAN+D3 single point, 4 runs (1 atom): from 2 s (12×12×12 k-mesh, light settings) to 6 s (12×12×12 k-mesh, spin-polarised, light settings) on 4 vCPUs (AMD EPYC), summing to 16 s.", "r²SCAN+D3 relaxation, 3 runs (1 atom): from 4 s (8×8×8 k-mesh, 4 steps) to 64 s (2,000 k-points, spin-polarised, 9 steps) on 4 vCPUs (AMD EPYC), summing to 78 s.", "r²SCAN+D3 single point with band energies (1 atom, 11×11×11 k-mesh, bands at 201 k-points): 4 s on 4 vCPUs (AMD EPYC).", "s-dftd3, D3 dispersion energies at several volumes (1 atom): 1 s on 4 vCPUs (AMD EPYC).", "Together these used 6.6 vCPU-minutes."]}}